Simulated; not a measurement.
{"material": "amorphous Si₈₄Zr₁₆ oxynitride with 57% N", "family": "silicate glasses and oxynitrides", "design": {"base": "Si", "second": "Zr", "second_percent": 16, "third": null, "third_percent": 0, "fourth": null, "fourth_percent": 0, "nitrogen": 57}, "nominal_atomic_percent": {"N": 34.7, "O": 26.18, "Si": 32.86, "Zr": 6.26}, "method": "One cell of this glass, which learned potentials quenched from the melt and DFT then relaxed. One cell's values scatter about the glass's. Springs kept the hot anions from pairing. So fast a quench leaves more disorder than a real glass has, and the composition may really crystallise or unmix. VASP then calculated the cells in r²SCAN+rVV10 at one k-point, without spin. A cell counts as relaxed if no force is over 0.15 eV/Å. A learned potential proposes how the ions follow a strain or a field, and directions in which it slides are pinned. That can leave one cell's modulus a fifth too high. The moduli are Voigt's averages, an upper bound. Neighbours are counted within 1.32 times the cation's usual distance to its three nearest anions, and their means are over the cations. The mean bond length averages each kind of bond's median. The formation energy is from the elements' crystals and molecules, whose runs had their own cutoff and k-meshes, with no correction. The electrons' responses are plain r²SCAN's. The spectrum is of independent electrons on a finer mesh, with the empty bands raised by HSE06's shift. Tauc's line is fitted where α is 30,000 to 200,000 per cm, and no gap is given where it ends well below the cells' lowest transitions. The index is at 633 nm, from ε∞ in a finite field, with that spectrum's dispersion.", "check_against_measurements": {"summary": "Against measurements on dense films and bulk glasses of oxides and oxynitrides, this method's mean error, and its root-mean-square error in a change, were: density 1% low and 5% (45 cases); Young's modulus 18% low and 21% (29 cases); index 1% high and 3% (34 cases); dielectric constant κ 3% low and 37% (76 cases); Tauc gap 13% low and 23% (31 cases, and 1 with no value). Over amorphous materials of all sorts, they were 1% high and 2% for 50 bond lengths, and 1% high and 13% for 53 coordination numbers. No formation energy or thermal conductivity was compared.", "properties": {"density": {"bar": "met", "least_change_taken_as_resolved": "12%"}, "Young's modulus": {"bar": "missed, with an error in a change of 21% (23% among films), against a bar of 11% and 64% for predicting no change", "least_change_taken_as_resolved": "26%"}, "refractive index": {"bar": "missed, with an error in a change of 4.1% among films, against a bar of 3.5% and 19% for predicting no change", "least_change_taken_as_resolved": "7%"}, "dielectric constant κ": {"bar": "missed, with an error in a change of 37% (45% among films), against a bar of 15% and 90% for predicting no change", "least_change_taken_as_resolved": "57%"}, "Tauc gap": {"bar": "missed, with an error in a change of 23%, against a bar of 9% and 39% for predicting no change", "least_change_taken_as_resolved": "26%"}, "mean bond length": {"bar": "missed, with an error in a change of 2.7% among films, against a bar of 2% and 22% for predicting no change", "least_change_taken_as_resolved": "4%"}, "mean coordination number": {"bar": "missed, with an error in a change of 13% (15% among films), against a bar of 10% and 69% for predicting no change", "least_change_taken_as_resolved": "17%"}}}, "atoms_in_the_cell": {"N": 34, "O": 27, "Si": 33, "Zr": 6}, "density_g_per_cm3": 3.204, "youngs_modulus_gpa": 159.349, "mean_coordination": 4.205, "mean_bond_length_angstrom": 1.788, "formation_energy_ev_per_atom": -1.911, "static_dielectric_constant": 8.367, "refractive_index": 1.928, "tauc_gap_ev": 3.922, "bulk_modulus_gpa": 106.97, "shear_modulus_gpa": 63.652, "electronic_dielectric_constant": 3.598, "hse06_gap_between_levels_at_gamma_ev": 4.092, "failures": [], "structure_from_the_learned_potential": {"cubic_cell_side_angstrom": 10.745, "positions_angstrom": {"N": [[9.554, 1.166, 7.716], [1.207, 2.247, 0.999], [0.484, 0.336, 5.489], [1.746, 10.093, 0.498], [0.591, 8.096, 5.951], [3.892, 1.258, 1.622], [2.693, 8.196, 9.061], [3.474, 6.191, 7.828], [1.312, 3.189, 8.343], [8.396, 9.927, 9.433], [3.16, 1.367, 9.883], [1.13, 9.672, 3.409], [2.073, 1.43, 6.962], [5.931, 10.203, 6.656], [6.806, 1.787, 8.251], [0.533, 10.366, 8.657], [7.929, 8.333, 6.007], [8.533, 3.602, 6.785], [4.143, 3.203, 8.048], [2.446, 4.279, 6.096], [5.245, 0.935, 4.054], [0.651, 5.987, 7.879], [4.909, 6.765, 10.141], [7.447, 9.573, 1.429], [2.465, 7.309, 4.307], [6.403, 4.649, 8.398], [1.834, 5.331, 10.065], [5.856, 8.17, 8.249], [9.43, 3.245, 1.49], [10.106, 5.591, 5.397], [9.646, 0.689, 0.169], [10.087, 8.946, 1.284], [10.271, 5.795, 0.988], [8.419, 7.512, 0.126]], "O": [[1.467, 7.651, 1.721], [10.075, 4.076, 9.764], [5.447, 2.848, 10.348], [8.058, 7.685, 3.226], [6.371, 6.928, 1.456], [7.26, 5.658, 5.83], [5.504, 5.748, 3.728], [0.363, 7.93, 9.923], [4.941, 4.839, 6.01], [4.702, 4.979, 1.386], [2.831, 9.827, 5.466], [5.39, 7.528, 5.624], [0.118, 3.017, 5.676], [8.852, 3.392, 4.099], [7.721, 4.844, 0.044], [8.405, 6.174, 8.076], [6.874, 3.965, 2.521], [7.568, 1.559, 2.405], [2.63, 1.537, 4.191], [6.798, 9.88, 4.099], [5.635, 0.264, 10.635], [4.343, 3.373, 3.34], [3.911, 7.42, 1.98], [2.203, 5.323, 2.582], [10.311, 1.062, 2.825], [7.554, 1.313, 5.668], [9.279, 9.834, 4.179]], "Si": [[0.952, 9.194, 1.782], [8.178, 3.051, 2.688], [5.373, 4.465, 2.76], [4.326, 7.473, 8.738], [1.43, 9.218, 9.672], [7.645, 7.886, 1.639], [1.721, 8.737, 4.826], [10.594, 10.676, 3.954], [5.781, 3.13, 8.736], [2.297, 0.999, 0.624], [6.303, 0.324, 5.242], [10.095, 7.41, 0.42], [6.273, 8.521, 6.596], [2.552, 6.913, 2.7], [9.545, 3.985, 5.43], [10.34, 1.766, 1.324], [8.091, 1.966, 7.105], [5.768, 5.993, 5.282], [0.341, 0.547, 7.181], [4.009, 1.802, 3.35], [7.602, 4.936, 7.281], [2.21, 0.57, 5.421], [2.035, 6.564, 8.793], [4.622, 1.545, 0.038], [9.699, 0.292, 9.213], [4.859, 6.556, 1.019], [3.794, 4.644, 7.103], [8.827, 9.855, 0.441], [0.647, 4.622, 8.968], [1.405, 3.106, 6.622], [8.065, 8.831, 4.392], [9.236, 4.56, 0.37], [2.779, 2.264, 8.488]], "Zr": [[1.393, 6.039, 5.631], [1.234, 4.528, 1.083], [6.974, 6.37, 9.721], [9.648, 7.194, 6.649], [6.217, 0.216, 2.227], [6.514, 10.423, 8.778]]}}, "structure_relaxed_by_dft": {"cubic_cell_side_angstrom": 10.728, "positions_angstrom": {"N": [[9.533, 1.158, 7.7], [1.192, 2.247, 0.979], [0.476, 0.334, 5.476], [1.75, 10.075, 0.498], [0.616, 8.091, 5.973], [3.869, 1.288, 1.623], [2.689, 8.193, 9.025], [3.454, 6.184, 7.798], [1.303, 3.178, 8.328], [8.372, 9.904, 9.408], [3.155, 1.359, 9.863], [1.15, 9.662, 3.407], [2.064, 1.419, 6.951], [5.913, 10.196, 6.654], [6.804, 1.792, 8.251], [0.529, 10.353, 8.647], [7.926, 8.337, 6.006], [8.527, 3.61, 6.777], [4.144, 3.191, 8.032], [2.449, 4.259, 6.081], [5.226, 0.921, 4.047], [0.646, 5.977, 7.865], [4.875, 6.735, 10.109], [7.422, 9.542, 1.435], [2.474, 7.298, 4.306], [6.395, 4.655, 8.391], [1.827, 5.32, 10.048], [5.859, 8.143, 8.239], [9.406, 3.233, 1.479], [10.117, 5.595, 5.378], [9.616, 0.676, 0.167], [10.078, 8.929, 1.287], [10.257, 5.782, 0.985], [8.416, 7.521, 0.124]], "O": [[1.459, 7.628, 1.731], [10.042, 4.075, 9.741], [5.44, 2.858, 10.343], [8.011, 7.642, 3.232], [6.363, 6.893, 1.4], [7.264, 5.662, 5.821], [5.508, 5.753, 3.71], [0.375, 7.913, 9.91], [4.947, 4.835, 5.994], [4.681, 4.954, 1.381], [2.838, 9.818, 5.466], [5.385, 7.528, 5.611], [0.11, 3.007, 5.666], [8.84, 3.402, 4.089], [7.698, 4.849, 0.052], [8.393, 6.188, 8.071], [6.857, 3.943, 2.508], [7.579, 1.536, 2.419], [2.615, 1.544, 4.181], [6.793, 9.867, 4.101], [5.625, 0.273, 10.624], [4.346, 3.374, 3.367], [3.907, 7.405, 1.97], [2.212, 5.302, 2.571], [10.294, 1.055, 2.812], [7.549, 1.318, 5.653], [9.285, 9.771, 4.136]], "Si": [[0.96, 9.179, 1.784], [8.169, 3.04, 2.681], [5.365, 4.46, 2.758], [4.315, 7.458, 8.705], [1.433, 9.211, 9.655], [7.628, 7.858, 1.641], [1.734, 8.723, 4.824], [10.58, 10.652, 3.94], [5.776, 3.132, 8.727], [2.285, 1.001, 0.62], [6.286, 0.331, 5.242], [10.088, 7.398, 0.43], [6.269, 8.517, 6.59], [2.55, 6.894, 2.705], [9.535, 3.996, 5.417], [10.314, 1.754, 1.31], [8.081, 1.973, 7.094], [5.771, 5.994, 5.267], [0.339, 0.543, 7.169], [3.997, 1.805, 3.349], [7.596, 4.942, 7.278], [2.199, 0.571, 5.408], [2.018, 6.561, 8.787], [4.609, 1.558, 0.045], [9.674, 0.286, 9.197], [4.833, 6.527, 1.0], [3.797, 4.629, 7.086], [8.803, 9.813, 0.44], [0.64, 4.613, 8.954], [1.401, 3.096, 6.605], [8.049, 8.807, 4.384], [9.213, 4.556, 0.37], [2.772, 2.261, 8.472]], "Zr": [[1.414, 6.037, 5.656], [1.227, 4.507, 1.086], [6.95, 6.382, 9.717], [9.639, 7.195, 6.645], [6.208, 0.209, 2.237], [6.497, 10.42, 8.783]]}}, "run_times": ["melt and quench on the learned potential PET-MAD-S 1.6 (with VASP's single points, to correct its pressure), 6 runs (97 to 105 atoms): 6,334 to 7,183 s each on 4 vCPUs (AMD EPYC).", "r²SCAN+rVV10 relaxation in VASP, 6 runs (97 to 105 atoms): 277 to 836 s each on 16 vCPUs (AMD EPYC).", "r²SCAN response to a field in VASP, 4 runs (97 to 100 atoms): 1,134 to 1,876 s each on 16 vCPUs (AMD EPYC).", "r²SCAN+rVV10 force constants in VASP, 4 runs (97 to 100 atoms): 482 to 696 s each on 16 vCPUs (AMD EPYC).", "r²SCAN+rVV10 elastic constants in VASP, 6 runs (97 to 105 atoms): 414 to 999 s each on 16 vCPUs (AMD EPYC).", "HSE06 levels in VASP, 4 runs (97 to 100 atoms): 110 to 177 s each on 16 vCPUs (AMD EPYC).", "r²SCAN optical spectrum in VASP, 4 runs (97 to 100 atoms): 297 to 399 s each on 16 vCPUs (AMD EPYC, Intel Xeon)."]}